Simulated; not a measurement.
{"formula": "FeCo2Ni", "space_group": "Cmme", "property": "Bader charges", "method": {"name": "r²SCAN, with Bader's analysis of the density", "program": "our DFT code", "known_error": "In our tests on over 100 crystals, our DFT code's and VASP's mean charges of an element differed by 0.01 e in the median, and by about 0.3 e at most, in perchlorates, where our DFT code's match a calculation with all the electrons."}, "notes": ["Sites are numbered by element in the order of the structure's list, and are given only where an element's atoms differ by 0.05 e or more.", "A Bader charge is not an oxidation state: in a salt it's usually smaller, and in an alloy it also counts how the atoms share the space.", "Our own script averages the atoms' charges, and gives any maximum of the density on a bond between two like atoms of a non-metal or metalloid to those atoms.", "Electrons between the atoms, as in an electride, count as an atom's unless the density has a maximum there.", "The remaining notes are on the crystal's structure and ground state.", "r²SCAN puts the magnetic metals Cr, Fe and Co too low in energy beside many of their compounds, so one that has been made can seem unstable, most of all where that element is among its competing phases.", "r²SCAN can give a metal moments that are too large, or that the real one lacks, and can choose the wrong order."], "caution": "The crystal's structure or ground state is in some doubt; see the notes after the results.", "structure": {"cell": {"a": 4.99, "b": 6.993, "c": 5.039}, "sites": [["Fe", "4g", 0, 0.25, 0.2581], ["Co", "4a", 0.25, 0, 0], ["Co", "4g", 0, 0.25, 0.7584], ["Ni", "4b", 0.25, 0, 0.5]], "relaxed_in": "r²SCAN", "starting_structure": "a calculated one from the Alexandria database"}, "values": {"mean_charges_e": {"Fe": 0.35, "Co": -0.04, "Ni": -0.27}, "charges_of_unlike_sites_e": {"Co1": -0.08, "Co2": 0.0}, "mean_basin_volumes_Å3": {"Fe": 10.4, "Co": 11.1, "Ni": 11.4}}, "ground_state": {"method": "r²SCAN", "program": "our DFT code", "energy_above_hull_meV_per_atom": 84, "magnetic_order": "ferromagnetic"}, "notes_on_the_results": {"notes": ["The remaining notes are on the crystal's structure and ground state.", "Another structure of this formula, one from Alexandria in space group P4/mmm, lies 18 meV per atom below the crystal."]}, "run_times": {"this_property": ["Our DFT code, r²SCAN single point with Bader charges (8 atoms, 1,024 k-points, spin-polarised): 47 s on 16 vCPUs (Intel Xeon)."]}}